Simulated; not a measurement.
{"formula": "ScVO2(SeO3)2", "space_group": "P2_1/c", "property": "refractive index and optical absorption", "method": {"name": "r²SCAN by independent particles, moved to HSE06's gap, without excitons, local fields, phonons or spin–orbit coupling", "program": "dft", "known_error": "In our tests on 54 crystals with direct gaps over 1.2 eV, it missed the refractive index measured below the gap by 3% on average, while Abbe numbers were about a quarter too high, and absorption near the edge was often only half the measured."}, "notes": ["The onsets share the error of HSE06's gap. In our tests on 25 oxides of early transition metals to which it gave 2 to 4 eV, HSE06 missed the measured gap, mostly an edge of absorption, by 0.4 eV on average, and was usually too wide.", "Coordinates of k are in the reciprocal axes of the conventional cell.", "The remaining notes are on the crystal's structure and ground state.", "A real form can lie above another if it is made at high pressure or temperature. DFT can also misrank two forms, as r²SCAN puts rutile above anatase, and hcp Co above bcc.", "In our tests on thirteen oxides of pentavalent V, the gap in r²SCAN was from 13% narrower than the measured one to 30% wider, and more often wider."], "caution": "The crystal's structure or ground state is in some doubt; see the notes after the results.", "structure": {"cell": {"a": 6.621, "b": 15.919, "c": 6.683, "beta": 92.87}, "sites": [["Sc", "4e", 0.0584, 0.1983, 0.3555], ["V", "4e", 0.3314, 0.0166, 0.3152], ["Se", "4e", 0.0417, 0.1049, 0.851], ["Se", "4e", 0.4338, 0.684, 0.9731], ["O", "4e", 0.0247, 0.1766, 0.0361], ["O", "4e", 0.07, 0.1818, 0.6776], ["O", "4e", 0.1205, 0.0688, 0.3676], ["O", "4e", 0.2088, 0.5809, 0.6926], ["O", "4e", 0.2511, 0.6836, 0.1374], ["O", "4e", 0.37, 0.2177, 0.3828], ["O", "4e", 0.4242, 0.0618, 0.1301], ["O", "4e", 0.4956, 0.5723, 0.9694]], "relaxed_in": "r²SCAN", "starting_structure": "a measured one from the Crystallography Open Database"}, "values": {"refractive_index_at_long_wavelengths": 1.92, "electronic_permittivity": 3.71, "refractive_index_at_589_nm": 1.97, "refractive_index_at_589_nm_by_polarisation": {"at 22° from c": 1.91, "along b": 2.0, "at 20° from a": 2.02}, "birefringence_at_long_wavelengths": 0.103, "birefringence_at_589_nm": 0.113, "abbe_number": 26, "onset_of_direct_absorption_at_1_per_μm_eV": 4.08, "onset_above_band_gap_eV": 0.13, "onset_of_direct_absorption_at_10_per_μm_eV": 4.29, "direct_absorption_at_589_nm_per_μm": 0, "efficiency_of_an_ideal_solar_cell_0.5_μm_thick_by_direct_absorption_percent": 0.0}, "ground_state": {"method": "r²SCAN", "program": "dft", "energy_above_hull_meV_per_atom": 7, "magnetic_order": "none"}, "notes_on_the_results": {"notes": ["Every transition is moved up by 1.18 eV, which makes the least direct gap 3.96 eV, as in HSE06. That is also its band gap, to within 0.02 eV.", "The transition across r²SCAN's least direct gap, at the zone-boundary point k = (0.5, 0, 0), is forbidden or nearly so: its Kane energy 2|p|²/m is under 0.01 eV. The first transition at that point whose mean Kane energy is 1 eV or more lies 2.05 eV higher.", "Some polarisation reaches 1 per μm at 4.03 eV, and at 4.61 eV all of them do, a spread of 0.58 eV. The first polarisation lies along b and the last at 34° from c, 90° apart.", "Up to 11 eV, the mean ε₂, smoothed, has peaks of 0.93 at 4.3 eV and 4.6 at 7.8 eV.", "The remaining notes are on the crystal's structure and ground state.", "The crystal lies 7 meV per atom above another structure of this formula, a measured one (COD 4336278) in space group P2_1/c too but with its atoms arranged differently."]}, "run_times": {"this_property": ["HSE06 single point with band energies (48 atoms, 16 k-points, bands at 5 k-points): 87 s on 32 vCPUs (AMD EPYC).", "r²SCAN single point with independent-particle optics, 2 runs (48 atoms, 36 k-points): 39 s (1 k-point for the optics, 116 empty bands) and 22 min (188 empty bands) on 16 vCPUs (AMD EPYC).", "Together these used 6.8 vCPU-hours."]}}